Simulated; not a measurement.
{"formula": "Ba2MgGa2", "space_group": "Immm", "property": "electric field gradients and quadrupole couplings", "method": {"name": "r²SCAN", "program": "dft", "known_error": "In our tests on 74 crystals, none a known magnet or with a U, 83 quadrupole couplings lay typically 10% from the measured ones, but small ones can be far off, and in four salts with nearly degenerate d orbitals Fe's Mössbauer splittings were mostly 1.6 to 3 times too large."}, "notes": ["The gradients are for atoms at rest. Vzz is the tensor's principal value of largest size. A coupling is the size of eQVzz/h, for the isotope's tabulated quadrupole moment Q (Stone, IAEA, INDC(NDS)-0833, 2021).", "The gradients are those of the magnetic state, whose order, uneven filling of the orbitals or slight distortion can give a site a gradient or an asymmetry that the structure's symmetry forbids. Where it makes a site's atoms differ, the largest is given. An NQR line leaves out the hyperfine field of that order, which would split it."], "caution": "Some of these results are doubtful; see the notes after them.", "values": {"sites": {"Ba": {"Vzz_1e21_V_per_m2": -3.65, "asymmetry": 0.62, "isotope": "137Ba", "quadrupole_coupling_size_MHz": 20.8, "highest_NQR_line_MHz": 11.1}, "Mg": {"Vzz_1e21_V_per_m2": 2.82, "asymmetry": 0.73, "isotope": "25Mg", "quadrupole_coupling_size_MHz": 13.5, "highest_NQR_line_MHz": 3.74}, "Ga": {"Vzz_1e21_V_per_m2": 3.83, "asymmetry": 0.24, "Vzz_axis": "along c", "isotope": "69Ga", "quadrupole_coupling_size_MHz": 15.8, "highest_NQR_line_MHz": 7.99}}}, "structure": {"cell": {"a": 4.606, "b": 7.097, "c": 10.281}, "sites": [["Ba", "4i", 0, 0, 0.3245], ["Mg", "2b", 0, 0.5, 0.5], ["Ga", "4g", 0, 0.1953, 0]], "relaxed_in": "r²SCAN", "starting_structure": "a calculated one from the Alexandria database"}, "ground_state": {"method": "r²SCAN", "program": "dft", "energy_above_hull_meV_per_atom": 63, "magnetic_order": "ferromagnetic", "kind_of_order_is_decided_in_this_method": false}, "notes_on_the_results": {"notes": ["By Löwdin's projections, Ga's p orbital along the axis of Vzz holds 0.84 electrons, and the two across it 0.89 each on average. These counts move charge from anions to cations, so they compare only between sites with like neighbours, and to about 0.03 electron. In our tests an imbalance of under 0.2 electron followed the gradient poorly.", "At Ba and Mg, a coarser mesh of k-points may change the gradient by up to a quarter, or by 0.04 × 10²¹ V/m² where it is small.", "The remaining notes are on the crystal's structure and ground state.", "Another structure of this formula, one from Alexandria in space group C2/m, lies 24 meV per atom below the crystal.", "The magnetic order is undecided, since the lowest states are too close to rank with confidence. DFT often gives a metal weak moments that the real one lacks, so this one's may not be real."]}, "run_times": {"this_property": ["r²SCAN single point with electric field gradients, 2 runs (5 atoms, spin-polarised): 34 s (1,215 k-points) and 57 s (2,304 k-points) on 16 vCPUs (AMD EPYC).", "r²SCAN single point (5 atoms, 576 k-points, spin-polarised): 63 s on 4 vCPUs (AMD EPYC).", "Together these used 28 vCPU-minutes."]}}